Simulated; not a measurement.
{"formula": "Ta3O7F", "space_group": "Cmmm", "property": "Seebeck coefficient against doping and temperature", "of": {"carriers": "electrons"}, "method": {"name": "Boltzmann equation at a constant relaxation time, on HSE06's bands with spin–orbit coupling, as our own script fitted them to its levels and r²SCAN's", "program": "The DFT code and BoltzTraP2 26.3.1", "known_error": "In our only tests with gaps over 1 eV in r²SCAN, on three oxides and TiCoSb, whose gaps reach 2.2 eV, it fell short of all 14 measured coefficients, typically by a third."}, "notes": ["BoltzTraP2 interpolated the bands from 452 k-points that symmetry leaves distinct, and misses further points near the edges by about 1 meV.", "Each mass is that of one parabolic band with as many electrons and the same conductivity or Seebeck coefficient.", "The values without an axis are for grains of all orientations side by side.", "While one sign of carrier conducts, the coefficient depends on how the relaxation time changes with energy, and not on its length. The second set of values has scattering in proportion to the density of states, which in doped crystals missed measurements by more, nearly always falling short, and sometimes had the wrong sign.", "The highest power factor is sought among the dopings of 10¹⁷ to 10²¹ per cm³ that give the coefficient the carriers' own sign, and leave the Fermi level within 0.5 eV of the gap.", "Doping only moves the Fermi level in the static crystal's bands, which is crude at 10²¹ per cm³. Phonon drag and polarons are left out, and whether the crystal can be so doped or so heated isn't calculated.", "The remaining notes are on the crystal's structure and ground state.", "The gap in r²SCAN is typically 20 to 30% too narrow, by our tests."], "caution": "The crystal's structure or ground state is in some doubt; see the notes after the results.", "values": {"net_doping_per_cm3": [1e+18, 1e+19, 1e+20, 1e+21], "seebeck_coefficient_microvolt_per_K": {"300 K": [-520, -325, -151, -37], "600 K": [-619, -421, -231, -71], "900 K": [-670, -472, -277, -102]}, "seebeck_coefficient_with_scattering_by_density_of_states_microvolt_per_K": {"300 K": [-452, -258, -97, -25], "600 K": [-561, -364, -183, -46], "900 K": [-621, -423, -233, -65]}, "seebeck_coefficient_by_axis_microvolt_per_K": {"a": {"300 K": [-513, -317, -141, -29], "600 K": [-600, -402, -210, -52], "900 K": [-644, -446, -250, -71]}, "b": {"300 K": [-516, -321, -145, -31], "600 K": [-607, -410, -218, -57], "900 K": [-653, -455, -259, -80]}, "c": {"300 K": [-523, -328, -156, -40], "600 K": [-627, -429, -238, -77], "900 K": [-679, -481, -286, -110]}}, "conductivity_over_relaxation_time_1e18_per_ohm_m_s": {"300 K": [0.058, 0.58, 5.6, 49], "600 K": [0.054, 0.54, 5.3, 48], "900 K": [0.051, 0.51, 5.0, 46]}, "conductivity_over_relaxation_time_by_axis_1e18_per_ohm_m_s": {"a": {"300 K": [0.034, 0.34, 3.2, 19], "600 K": [0.029, 0.29, 2.7, 19], "900 K": [0.025, 0.24, 2.4, 17]}, "b": {"300 K": [0.028, 0.28, 2.7, 19], "600 K": [0.025, 0.25, 2.4, 18], "900 K": [0.022, 0.22, 2.1, 17]}, "c": {"300 K": [0.11, 1.1, 11, 110], "600 K": [0.11, 1.1, 11, 110], "900 K": [0.11, 1.1, 11, 100]}}, "fermi_level_above_the_conduction_band_bottom_eV": {"300 K": [-0.09, -0.03, 0.05, 0.26], "600 K": [-0.24, -0.12, 0.01, 0.25], "900 K": [-0.41, -0.23, -0.04, 0.24]}, "conductivity_mass_in_electron_masses": {"300 K": [0.49, 0.49, 0.51, 0.58], "600 K": [0.52, 0.53, 0.54, 0.59], "900 K": [0.55, 0.55, 0.56, 0.61]}, "seebeck_mass_in_electron_masses": {"300 K": [1.2, 1.2, 1.3, 1.2], "600 K": [1.3, 1.3, 1.3, 1.2], "900 K": [1.3, 1.3, 1.3, 1.2]}, "highest_power_factor_over_relaxation_time_1e10_W_per_m_K2_s": {"300 K": 13, "600 K": 34, "900 K": 54}, "doping_at_that_power_factor_per_cm3": {"300 K": 2e+20, "600 K": 3e+20, "900 K": 5e+20}, "seebeck_coefficient_at_that_power_factor_microvolt_per_K": {"300 K": -123, "600 K": -147, "900 K": -155}, "gap_of_these_bands_eV": 3.76}, "structure": {"cell": {"a": 6.443, "b": 10.71, "c": 3.843}, "sites": [["Ta", "2a", 0, 0, 0], ["Ta", "4i", 0, 0.302, 0], ["O", "2d", 0, 0, 0.5], ["O", "4j", 0, 0.3147, 0.5], ["O", "8p", 0.1913, 0.1463, 0], ["F", "2b", 0.5, 0, 0]], "relaxed_in": "r²SCAN", "starting_structure": "a calculated one from the Materials Project"}, "ground_state": {"method": "r²SCAN", "program": "dft", "energy_above_hull_meV_per_atom": 0, "magnetic_order": "none"}, "notes_on_the_results": {"notes": ["The bands are r²SCAN's, corrected by a fit to HSE06's own levels at 43 k-points. Near the edges the fit misses a point that is left out of it by about 3 meV, on average.", "The bands have a gap of 3.76 eV, against a gap of 2.78 eV in r²SCAN with spin–orbit coupling.", "Within 0.3 eV of their bottom, the conduction bands have minima at the zone-boundary point k = (0.5, 0.5, 0) (2 valleys), at the zone-boundary point k = (0, 1, 0) (one valley, 0.05 eV higher) and at a point near k = (0.28, 1, 0) (2 valleys, 0.23 eV higher). Here k is in the reciprocal axes of the conventional cell. Valleys with a barrier of under 15 meV between them count as one.", "The remaining notes are on the crystal's structure and ground state.", "Learned potentials relaxed some other structures of this formula and put them higher, and DFT didn't calculate them, so one may still be lower."]}, "run_times": {"this_property": ["r²SCAN+SOC single point with band energies, 7 runs (11 atoms, 72 k-points): from 7 s (bands at 12 k-points) to 22 s (bands at 116 k-points) on 16 vCPUs (AMD EPYC), summing to 1.7 min.", "r²SCAN+SOC single point with band energies (11 atoms, 72 k-points, bands at 4 k-points): 22 s on 4 vCPUs (Intel Xeon).", "Gaussian-process model of a hybrid's correction to the bands, 3 runs: 2 s each on 4 vCPUs (Intel Xeon), summing to 6 s.", "HSE06+SOC single point with band energies, 2 runs (11 atoms, 45 k-points, light settings): 44 s (bands at 18 k-points) and 44 s (bands at 13 k-points) on 16 vCPUs (AMD EPYC).", "BoltzTraP2, band interpolation and Boltzmann transport (11 atoms, 10 bands, 452 irreducible k-points): 7 s on 4 vCPUs (Intel Xeon).", "BoltzTraP2, band interpolation and search for valleys (11 atoms, 10 bands, 452 irreducible k-points): 4 s on 4 vCPUs (Intel Xeon).", "Together these used 53 vCPU-minutes."]}}